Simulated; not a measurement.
{"formula": "C7H6N2O3S2", "space_group": "C2/c", "property": "Bader charges", "method": {"name": "r²SCAN+rVV10, with Bader's analysis of the density", "program": "our DFT code", "known_error": "In our tests on over 100 crystals, our DFT code's and VASP's mean charges of an element differed by 0.01 e in the median, and by about 0.3 e at most, in perchlorates, where our DFT code's match a calculation with all the electrons."}, "notes": ["Sites are numbered by element in the order of the structure's list, and are given only where an element's atoms differ by 0.05 e or more.", "A Bader charge is not an oxidation state: in a salt it's usually smaller, and in an alloy it also counts how the atoms share the space.", "Our own script averages the atoms' charges, and gives any maximum of the density on a bond between two like atoms of a non-metal or metalloid to those atoms.", "The remaining notes are on the crystal's structure and ground state.", "In a crystal of molecules, the gap in r²SCAN+rVV10 was typically 35 to 45% narrower than by G₀W₀ in our tests."], "values": {"mean_charges_e": {"C": 0.18, "H": 0.32, "O": -1.41, "N": -1.35, "S": 1.88}, "charges_of_unlike_sites_e": {"C1": 0.41, "C2": 0.05, "C3": -0.18, "C4": -0.18, "C5": 0.01, "C6": 0.0, "C7": 1.12, "H1": 0.56, "H2": 0.12, "H3": 0.11, "H4": 0.51, "H5": 0.11, "H6": 0.53, "S1": 3.4, "S2": 0.36}, "mean_basin_volumes_Å3": {"C": 9.1, "H": 4.3, "O": 17.9, "N": 14.8, "S": 14.5}}, "structure": {"cell": {"a": 18.715, "b": 8.115, "c": 12.526, "beta": 121.06}, "sites": [["C", "8f", 0.0016, 0.0222, 0.3769], ["C", "8f", 0.0103, 0.3195, 0.1228], ["C", "8f", 0.0471, 0.1648, 0.1516], ["C", "8f", 0.0763, 0.326, 0.4372], ["C", "8f", 0.0881, 0.0297, 0.4413], ["C", "8f", 0.1252, 0.1838, 0.4716], ["C", "8f", 0.1287, 0.0924, 0.7321], ["H", "8f", 0.0185, 0.2321, 0.6571], ["H", "8f", 0.0476, 0.4304, 0.149], ["H", "8f", 0.125, 0.0817, 0.9636], ["H", "8f", 0.1703, 0.3224, 0.803], ["H", "8f", 0.1925, 0.1927, 0.5182], ["H", "8f", 0.2465, 0.1706, 0.8372], ["O", "8f", 0.0641, 0.362, 0.8856], ["O", "8f", 0.1637, 0.4481, 0.0991], ["O", "8f", 0.1913, 0.502, 0.9319], ["N", "8f", 0.0464, 0.1185, 0.6691], ["N", "8f", 0.1852, 0.2077, 0.7875], ["S", "8f", 0.1278, 0.4818, 0.9656], ["S", "8f", 0.1532, 0.1148, 0.2326]], "relaxed_in": "r²SCAN+rVV10", "starting_structure": "a measured one from the Crystallography Open Database"}, "ground_state": {"method": "r²SCAN+rVV10", "program": "our DFT code", "energy_above_hull_meV_per_atom": 180, "magnetic_order": "none"}, "notes_on_the_results": {"notes": ["The remaining notes are on the crystal's structure and ground state.", "Its volume ends 5% smaller than in the measured structure from which it began. The calculation leaves out thermal and zero-point expansion."]}, "run_times": {"this_property": ["Our DFT code, r²SCAN+rVV10 single point with Bader charges (80 atoms, 60 k-points): 87 s on 16 vCPUs (Intel Xeon)."]}}